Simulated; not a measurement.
{"formula": "CsY(SeO3)2", "space_group": "Pa-3", "property": "refractive index and optical absorption", "method": {"name": "r²SCAN by independent particles, moved to HSE06's gap, without excitons, local fields, phonons or spin–orbit coupling", "program": "dft", "known_error": "In our tests on 54 crystals with direct gaps over 1.2 eV, it missed the refractive index measured below the gap by 3% on average, while Abbe numbers were about a quarter too high, and absorption near the edge was often only half the measured."}, "notes": ["The remaining notes are on the crystal's structure and ground state.", "The gap in r²SCAN is typically 20 to 30% too narrow, by our tests."], "caution": "Some of these results are doubtful; see the notes after them.", "values": {"refractive_index_at_long_wavelengths": 1.8, "electronic_permittivity": 3.25, "refractive_index_at_589_nm": 1.83, "abbe_number": 40, "onset_of_direct_absorption_at_1_per_μm_eV": 5.64, "onset_above_band_gap_eV": 0.07, "onset_of_direct_absorption_at_10_per_μm_eV": 6.17, "direct_absorption_at_589_nm_per_μm": 0, "efficiency_of_an_ideal_solar_cell_0.5_μm_thick_by_direct_absorption_percent": 0.0}, "structure": {"cell": {"a": 8.857}, "sites": [["Cs", "4a", 0, 0, 0], ["Y", "4b", 0.5, 0.5, 0.5], ["Se", "8c", 0.2379, 0.2379, 0.2379], ["O", "24d", 0.0821, 0.1796, 0.6614]], "relaxed_in": "r²SCAN", "starting_structure": "a measured one from the Crystallography Open Database"}, "ground_state": {"method": "r²SCAN", "program": "dft", "energy_above_hull_meV_per_atom": 0, "magnetic_order": "none"}, "notes_on_the_results": {"notes": ["Every transition is moved up by 0.96 eV, which makes the least direct gap 5.57 eV, as in HSE06. That is also its band gap.", "The transition across r²SCAN's least direct gap, at Γ, is weak: its Kane energy 2|p|²/m is 0.97 eV, as a mean over polarisations. That is summed over the 3 transitions within about 0.03 eV of the lowest. The first transition at that point whose mean Kane energy is 1 eV or more lies 0.37 eV higher.", "Up to 13 eV, the mean ε₂, smoothed by 0.1 eV, has peaks of 3.7 at 6.7 eV, 3.2 at 7.3 eV, 4.4 at 8.7 eV and 4.2 at 11.4 eV.", "Spin–orbit coupling, which is left out, narrows the band gap by 0.06 eV, and may move the onsets by as much.", "The onsets share the error of HSE06's gap. In our tests on crystals other than halides to which it gave 4 to 6 eV, HSE06 missed 14 measured band gaps by 0.4 eV on average, nearly always too narrow, and 28 edges of absorption by as much, either way."]}, "run_times": {"this_property": ["HSE06 single point with band energies (40 atoms, 3×3×3 k-mesh, bands at 2 k-points): 30 s on 32 vCPUs (AMD EPYC).", "r²SCAN single point with independent-particle optics (40 atoms, 32 k-points, 335 bands, k·p interpolation between the k-points): 2.5 min on 4 vCPUs (AMD EPYC).", "r²SCAN single point with independent-particle optics (40 atoms, 32 k-points, 1 k-point for the optics, 104 empty bands): 48 s on 4 vCPUs (AMD EPYC).", "Together these used 29 vCPU-minutes."]}}